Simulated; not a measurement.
{"formula": "Na3Ca2PuO6", "space_group": "C2/m", "property": "relaxed structure and formation energy", "method": {"name": "r²SCAN", "program": "dft", "known_error": "On compounds of Pa to Cm in our tests, with or without rVV10, it missed over 50 measured formation enthalpies by 0.07 to 0.08 eV per atom and 147 volumes by 2.2% on average."}, "notes": ["A learned potential took the relaxation's first steps, and DFT finished it. No distortion of lower symmetry was looked for, except any that an order of spins or orbitals brings, so the crystal may be unstable against one.", "The values with spin–orbit coupling rest on a further run, with no atom moved and the spins started along c. All the others leave it out. With Pa to Cm we haven't tested the coupling's effect on the formation energy against measurement, and it can differ much between functionals and between programs.", "The hull is built from a list of measured and predicted phases of these elements, in the same method. Most of those were relaxed by a learned potential and then loosely by DFT, which in a few left the potential's cell as it was.", "In our tests the cohesive energies of Th to Cm missed by up to 1 eV per atom.", "The density takes Pu's mass number as 244.", "A label such as Na1 counts that element's sites, in the structure's order.", "The formation energy is relative to bcc Na, fcc Ca, distorted δ-Pu (not its usual form, antiferromagnetic in r²SCAN, unlike the real metal) and O₂ molecules.", "Our list of phases has no other structure of this formula, so none was compared.", "A partly filled 5f shell has several states in r²SCAN, and a calculation can end in one that is up to 0.1 eV per atom above the lowest, with another gap and another ranking of the magnetic orders.", "The moments on plutonium are the spins alone, without the orbital moment, which opposes the spin and is usually as large or larger. The real moments on plutonium, and their order, may be quite different, or they may vanish.", "Plutonium has no stable isotope, so this crystal is radioactive.", "Its gap is called direct or indirect in the zone of the magnetic cell, which is twice as large as the crystal's primitive cell and folds its bands. r²SCAN puts the filled 5f levels of plutonium too high and the empty ones too low, so the real gap may be much wider than r²SCAN's, as it was by 1.5 to 2 eV in our tests of three dioxides.", "r²SCAN can choose the wrong magnetic order, or give one to a crystal that really has none."], "values": {"formation_energy_eV_per_atom": -2.693, "energy_above_hull_meV_per_atom": 0, "cohesive_energy_eV_per_atom": 5.0, "band_gap_eV": 1.39, "gap_is_direct": true, "least_direct_gap_eV": 1.39, "density_g_per_cm3": 4.95, "volume_Å3_per_atom": 13.67, "magnetic_order": "antiferromagnetic", "kind_of_order_is_decided_in_this_method": true, "net_moment_μB_per_formula_unit": 0.0, "formation_energy_with_spin_orbit_eV_per_atom": -2.723, "band_gap_with_spin_orbit_eV": 1.33, "dimensions_of_bonding": 3, "is_polar": false, "nearest_neighbours_Å": {"Pu–O": 2.14, "Ca–O": 2.35, "Na–O": 2.44}, "neighbours": {"Na1": "6 O (4 at 2.44 and 2 at 2.65 Å) [NaO₆ octahedron, angles 80 to 100°]", "Na2": "6 O (2 at 2.44, 2 at 2.46 and 2 at 2.61 Å) [NaO₆ octahedron, angles 79 to 96°]", "Ca": "6 O (2 at 2.35, 2 at 2.36 and 2 at 2.37 Å) [CaO₆ octahedron, angles 78 to 97°]", "Pu": "6 O (2 at 2.14 and 4 at 2.17 Å) [PuO₆ octahedron]", "O1": "1 Pu at 2.14 Å, 2 Ca at 2.35 Å and 3 Na (2 at 2.46 and 1 at 2.65 Å)", "O2": "1 Pu at 2.17 Å, 2 Ca at 2.36 and 2.37 Å and 3 Na (2 at 2.44 and 1 at 2.61 Å)"}, "shortest_distances_of_other_pairs_Å": {"Na–Ca": 3.36, "Na–Pu": 3.36, "Na–Na": 3.39, "Ca–Ca": 3.4, "Ca–Pu": 3.4}, "lowest_mixture_of_other_formulas": [{"formula": "Na3PuO4", "space_group": "Fmmm", "share_of_atoms": 0.667, "formation_energy_eV_per_atom": -2.416}, {"formula": "CaO", "space_group": "Fm-3m", "share_of_atoms": 0.333, "formation_energy_eV_per_atom": -3.219, "structure_is_from": "the Materials Project"}], "energy_above_that_mixture_meV_per_atom": -9}, "structure": {"cell": {"a": 5.885, "b": 10.193, "c": 5.815, "beta": 109.89}, "sites": [["Na", "2a", 0, 0, 0], ["Na", "4g", 0, 0.3323, 0], ["Ca", "4h", 0, 0.1669, 0.5], ["Pu", "2d", 0, 0.5, 0.5], ["O", "4i", 0.2652, 0, 0.7122], ["O", "8j", 0.2265, 0.346, 0.718]], "relaxed_in": "r²SCAN", "before_relaxation": {"source": "a calculated one from the Alexandria database", "space_group": "C2/m", "cell": {"a": 5.928, "b": 10.275, "c": 5.898, "beta": 109.78}, "sites": [["Na", "2a", 0, 0, 0], ["Na", "4g", 0, 0.3338, 0], ["Ca", "4h", 0, 0.1671, 0.5], ["Pu", "2d", 0, 0.5, 0.5], ["O", "4i", 0.2661, 0, 0.7094], ["O", "8j", 0.2254, 0.3467, 0.7163]]}}, "notes_on_the_results": {"notes": ["Through its 6 O, each Na shares edges with 6 Na, 4 Ca and 2 Pu, and corners with 4 Ca and 2 Pu. Through its 6 O, Ca shares edges with 6 Na, 3 Ca and 3 Pu, and corners with 6 Na. Through its 6 O, Pu shares edges with 6 Na and 6 Ca, and corners with 6 Na.", "The relaxed crystal is itself among the listed phases, one from Alexandria."]}, "run_times": {"relaxation_and_ground_state": ["The learned potential PET-OMat, first guess at the structure, which DFT may not use (12 atoms): 7 s on 4 vCPUs (AMD EPYC).", "r²SCAN single point, 6 runs (12 atoms): from 22 s (5×5×5 k-mesh, light settings) to 59 s (144 k-points, spin-polarised, light settings) on 4 vCPUs (AMD EPYC), summing to 4.6 min.", "r²SCAN single point, 16 runs (spin-polarised): from 16 s (12 atoms, 150 k-points, light settings) to 9.7 min (24 atoms, 140 k-points) on 16 vCPUs, summing to 26 min.", "r²SCAN relaxation, 2 runs (spin-polarised): 70 s (12 atoms, 5×5×5 k-mesh, 7 steps) and 2.7 min (24 atoms, 32 k-points, 5 steps) on 16 vCPUs (AMD EPYC).", "r²SCAN single point with band energies, 3 runs (24 atoms, spin-polarised): from 1.8 min (18 k-points, bands at 12 k-points) to 9.1 min (140 k-points, bands at 77 k-points) on 16 vCPUs, summing to 19 min.", "r²SCAN+SOC single point with band energies (24 atoms, 18 k-points, bands at 12 k-points): 7.9 min on 16 vCPUs (AMD EPYC).", "Together these used 15 vCPU-hours."]}}